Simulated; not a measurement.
{"formula": "Sc3GaO6", "space_group": "Cmc2_1", "property": "Pockels effect", "method": {"name": "r²SCAN perturbation theory for χ⁽²⁾, the Raman tensors, the Born charges and the vibrations at Γ, in a clamped cell at 0 K and at low optical frequency", "program": "The DFT code, with our own scripts for combining those by Veithen, Gonze and Ghosez's formula", "known_error": "In our tests on ten bulk crystals with gaps over 1.5 eV in r²SCAN, a main entry was typically 16% from the measured one and 0.6 to 1.3 times it, but three or four times off against films of AlN and GaN, and other entries were rougher."}, "notes": ["r is in Voigt's notation, with x, y and z along a, b and c. Symmetry gives the entries that aren't listed, and all change sign in the inverted crystal.", "Each largest value is over all polarisations of the light and directions of the field. The field's sense, which isn't given, is the one that makes r positive, and its parts' signs follow that.", "A field E changes the refractive index n by −n³rE/2.", "The remaining notes are on the crystal's structure and ground state.", "The gap in r²SCAN is typically 20 to 30% too narrow, by our tests."], "caution": "The crystal's structure or ground state is in some doubt; see the notes after the results.", "values": {"largest_r_pm_per_V": 2.84, "largest_n3r_pm_per_V": 27.2, "largest_n3r_over_the_permittivity_along_the_field_pm_per_V": 1.65, "of_the_largest_r": {"light_polarised": "along c", "field": "along c", "electrons_part_pm_per_V": 0.57, "ions_part_pm_per_V": 2.28, "clamped_permittivity_along_the_field": 16.5, "vibrations_that_give_most": [{"frequency_cm-1": 218, "part_pm_per_V": 0.82, "kinetic_energy": "79% on Sc and 13% on O"}, {"frequency_cm-1": 394, "part_pm_per_V": 0.79, "kinetic_energy": "57% on O and 40% on Sc"}, {"frequency_cm-1": 463, "part_pm_per_V": 0.5, "kinetic_energy": "81% on O and 18% on Sc"}]}, "r_pm_per_V": {"r33": 2.85, "r23": -0.97, "r13": -0.86, "r51": -0.83, "r42": -0.56}, "electrons_parts_pm_per_V": {"r33": 0.57, "r23": -0.26, "r13": -0.35, "r51": -0.34, "r42": -0.25}, "ions_parts_pm_per_V": {"r33": 2.28, "r23": -0.71, "r13": -0.52, "r51": -0.49, "r42": -0.31}, "refractive_indices_for_light_polarised": {"along a": 2.087, "along b": 2.07, "along c": 2.121}}, "structure": {"cell": {"a": 8.285, "b": 10.42, "c": 5.117}, "sites": [["Sc", "4a", 0, 0.0995, 0], ["Sc", "8b", 0.1929, 0.3967, 0.0573], ["Ga", "4a", 0, 0.3038, 0.5798], ["O", "4a", 0, 0.2844, 0.227], ["O", "4a", 0, 0.4625, 0.7453], ["O", "8b", 0.1617, 0.0236, 0.2779], ["O", "8b", 0.1639, 0.2288, 0.7737]], "relaxed_in": "r²SCAN", "starting_structure": "a calculated one from the Alexandria database"}, "ground_state": {"method": "r²SCAN", "program": "dft", "energy_above_hull_meV_per_atom": 61, "magnetic_order": "none"}, "notes_on_the_results": {"notes": ["The electrons' response keeps r²SCAN's own gap, which is about 4.7 eV on its k-mesh, though a mesh can miss the band edges. The cell is clamped, as above its acoustic resonances, so the part that a piezoelectric strain adds is left out.", "The product n³r is largest for about the same light and field as r.", "The ratio of n³r to the clamped permittivity along the field is largest for about the same light and field as r.", "The remaining notes are on the crystal's structure and ground state.", "Another structure of this formula, one from Alexandria in space group R-3, lies 50 meV per atom below the crystal."]}, "run_times": {"this_property": ["r²SCAN DFPT Raman tensors and χ⁽²⁾ with their ground state (20 atoms, 3×3×3 k-mesh, 36-point k-mesh for the density and further k-points of its own for the field's response): 57 s on 16 vCPUs (AMD EPYC).", "r²SCAN DFPT Γ-point phonons, permittivity and Born charges with their ground state (20 atoms, 48 k-points, further k-points of its own for the field's response): 41 s on 16 vCPUs (AMD EPYC).", "Together these used 26 vCPU-minutes."]}}